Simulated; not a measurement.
{"formula": "CsRbAg2HfTe4", "space_group": "P2", "property": "orbital make-up of the electronic states", "method": {"name": "r²SCAN+rVV10, with Löwdin's projections of the states", "program": "our DFT code", "known_error": "In our tests on 61 crystals, our DFT code and VASP agreed within 0.05 eV on a centre and 1 point on a share nine times in ten, but another choice of orbitals often changes a share by 10 to 60% of itself, and typically moves a centre by 0.1 eV, or by 0.3 for an early metal's d and 0.7 for a metal's p."}, "notes": ["Our DFT code projects the states on free atoms' orbitals, made orthogonal by Löwdin's method, and our own script averages over energy, so counts and shares are approximate.", "A shell's centre is the mean energy of the middle 80% of its filled states, over all its element's atoms, and its marks are the means around their 10% and 90% points. Its count includes its share of the bonds, so a formally empty shell has one too.", "Energies are from the valence-band top, and states are counted down to −12 eV, or −17 for Cs 5p, Rb 4p, Hf 5d, Te 5s and Te 5p. A shell may have gaps between its marks, so its centre is a mean and needn't be a level. Weight in a distant band can pull a mark far out, and the centre too.", "The shares of the highest filled and the lowest empty state are means over any states that are degenerate with them. Those within 0.3 eV can differ, since a flatter band nearby can outweigh that state.", "The rest of the states lies in shells that aren't named, such as most elements' outer s, or in no orbital, as between the atoms. Most metals' empty p shells aren't projected on, so their neighbours' counts and shares take in part of that weight.", "The empty d shell of Cs isn't projected on, so the other atoms' shares take in part of that weight.", "These states are calculated without spin–orbit coupling, which would split Cs 5p, Hf 5d, Rb 4p and Te 5p.", "The remaining notes are on the crystal's structure and ground state.", "r²SCAN+rVV10 puts Cu's and Ag's filled d levels too high, so such a compound's gap is typically 0.6 to 1.1 eV too narrow, and can close."], "structure": {"cell": {"a": 6.509, "b": 6.496, "c": 8.128, "beta": 112.74}, "sites": [["Cs", "1a", 0, 0, 0], ["Rb", "1c", 0.5, 0.4831, 0], ["Ag", "1b", 0, 0.7407, 0.5], ["Ag", "1d", 0.5, 0.2389, 0.5], ["Hf", "1d", 0.5, 0.7377, 0.5], ["Te", "2e", 0.1542, 0.4981, 0.2846], ["Te", "2e", 0.365, 0.9779, 0.7165]], "relaxed_in": "r²SCAN+rVV10", "starting_structure": "a calculated one from the Open Quantum Materials Database"}, "values": {"filled_shells": {"Cs 5p": {"electrons_per_atom": 6.0, "centre_eV": -8.64, "lower_mark_eV": -8.7, "upper_mark_eV": -8.6}, "Rb 4p": {"electrons_per_atom": 6.0, "centre_eV": -11.57, "lower_mark_eV": -11.6, "upper_mark_eV": -11.2}, "Ag 4d": {"electrons_per_atom": 9.9, "centre_eV": -3.98, "lower_mark_eV": -4.5, "upper_mark_eV": -2.3}, "Hf 5d": {"electrons_per_atom": 3.0, "centre_eV": null, "lower_mark_eV": null, "upper_mark_eV": -1.0}, "Te 5s": {"electrons_per_atom": 1.8, "centre_eV": -10.69, "lower_mark_eV": -11.1, "upper_mark_eV": -8.3}, "Te 5p": {"electrons_per_atom": 4.7, "centre_eV": -2.05, "lower_mark_eV": -4.2, "upper_mark_eV": -0.6}}, "shares_within_0.3_eV_of_the_valence_band_top_percent": {"Te 5p": 83, "Ag 4d": 11, "Hf 5d": 2, "the rest": 3}, "shares_within_0.3_eV_of_the_conduction_band_bottom_percent": {"Hf 5d": 54, "Te 5p": 14, "Te 5s": 1, "Ag 4d": 1, "the rest": 29}, "shares_of_the_highest_filled_state_percent": {"Te 5p": 90, "Ag 4d": 8, "the rest": 2}, "shares_of_the_lowest_empty_state_percent": {"Hf 5d": 55, "Te 5p": 12, "Ag 4d": 1, "the rest": 32}}, "ground_state": {"method": "r²SCAN+rVV10", "program": "our DFT code", "energy_above_hull_meV_per_atom": 2, "magnetic_order": "none"}, "notes_on_the_results": {"notes": ["Part of Hf 5d lies far down, among the s bands, which pull its lower mark down to −7.4 eV, and can pull its centre too, which comes out at −2.18 eV, so neither is given as a value.", "The highest energy at which Cs 5p holds most of the states is −8.53 eV, and the next band begins 3.60 eV above that. The highest energy at which Rb 4p holds most of the states is −11.48 eV, and the next band begins 0.20 eV above that."]}, "run_times": {"this_property": ["Our DFT code, r²SCAN+rVV10 single point with density of states (9 atoms, 4×4×4 k-mesh, 648-point k-mesh for the density of states): 88 s on 16 vCPUs (Intel Xeon)."]}}